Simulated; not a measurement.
{"formula": "La3Co2Ni7", "space_group": "R-3m", "property": "electric field gradients and quadrupole couplings", "method": {"name": "r²SCAN", "program": "our DFT code", "known_error": "In our tests on 74 crystals, none a known magnet or with a U, 83 quadrupole couplings lay typically 10% from the measured ones, but small ones can be far off, and in four salts with nearly degenerate d orbitals Fe's Mössbauer splittings were mostly 1.6 to 3 times too large."}, "notes": ["The gradients are for atoms at rest. Vzz is the tensor's principal value of largest size. A coupling is the size of eQVzz/h, for the isotope's tabulated quadrupole moment Q (Stone, IAEA, INDC(NDS)-0833, 2021). A site's number counts its element's sites in the structure's order.", "The gradients are those of the magnetic state, whose order, uneven filling of the orbitals or slight distortion can give a site a gradient or an asymmetry that the structure's symmetry forbids. Where it makes a site's atoms differ, the largest is given. An NQR line leaves out the hyperfine field of that order, which would split it.", "The remaining notes are on the crystal's structure and ground state.", "r²SCAN puts the magnetic metals Cr, Fe and Co too low in energy beside many of their compounds, so one that has been made can seem unstable, most of all where that element is among its competing phases.", "r²SCAN can give a metal moments that are too large, or that the real one lacks, and can choose the wrong order."], "caution": "Some of these results are doubtful; see the notes after them.", "values": {"sites": {"La1": {"Vzz_1e21_V_per_m2": 9.94, "asymmetry": 0.0, "isotope": "139La", "quadrupole_coupling_size_MHz": 49.5, "highest_NQR_line_MHz": 10.6}, "La2": {"Vzz_1e21_V_per_m2": -1.2, "asymmetry": 0.0, "isotope": "139La", "quadrupole_coupling_size_MHz": 5.96, "highest_NQR_line_MHz": 1.28}, "Co": {"Vzz_1e21_V_per_m2": -1.06, "asymmetry": 0.0, "Vzz_axis": "along c", "isotope": "59Co", "quadrupole_coupling_size_MHz": 10.8, "highest_NQR_line_MHz": 2.32}, "Ni1": {"Vzz_1e21_V_per_m2": -4.75, "asymmetry": 0.0, "isotope": "61Ni", "quadrupole_coupling_size_MHz": 18.6, "highest_NQR_line_MHz": 9.3}, "Ni2": {"Vzz_1e21_V_per_m2": 3.53, "asymmetry": 0.95, "isotope": "61Ni", "quadrupole_coupling_size_MHz": 13.8, "highest_NQR_line_MHz": 7.88}}}, "structure": {"cell": {"a": 5.022, "c": 24.94}, "sites": [["La", "3a", 0, 0, 0], ["La", "6c", 0, 0, 0.1376], ["Co", "6c", 0, 0, 0.3326], ["Ni", "3b", 0, 0, 0.5], ["Ni", "18h", 0.1657, 0.8343, 0.4128]], "relaxed_in": "r²SCAN", "starting_structure": "a calculated one from the Alexandria database"}, "ground_state": {"method": "r²SCAN", "program": "our DFT code", "energy_above_hull_meV_per_atom": 59, "magnetic_order": "antiferromagnetic", "kind_of_order_is_decided_in_this_method": false}, "notes_on_the_results": {"notes": ["By Löwdin's projections, Co's d orbitals hold 7.78 electrons, and dxy + dx²−y² − (dxz + dyz)/2 − dz² is +0.21, with z along the axis of Vzz. These counts move charge from anions to cations, so they compare only between sites with like neighbours, and to about 0.03 electron. A positive imbalance makes Vzz more positive, but uneven p orbitals, which aren't counted, often outweigh it.", "The gradient at Ni1 and Ni2 is less sure than the known error says. In our repeats of gradients over 0.3 × 10²¹ V/m² that passed our other checks, our DFT code's and VASP's sizes differed by over a quarter at 17 of 48 sites of Ni and 12 of 44 of Ir, against 4% of all others.", "At La1, La2, Ni1 and Ni2, a coarser mesh of k-points may change the gradient by up to a quarter, or by 0.04 × 10²¹ V/m² where it is small.", "Where the asymmetry is near 1, Vzz's sign and axis say little.", "The remaining notes are on the crystal's structure and ground state.", "The magnetic order is undecided, since the lowest states are too close to rank with confidence."]}, "run_times": {"this_property": ["Our DFT code, r²SCAN single point with electric field gradients, 2 runs (24 atoms, spin-polarised): 1.8 min (256 k-points) and 6.7 min (675 k-points) on 16 vCPUs.", "Our DFT code, r²SCAN single point (24 atoms, 256 k-points, spin-polarised): 93 s on 16 vCPUs (AMD EPYC).", "Together these used 2.7 vCPU-hours."]}}